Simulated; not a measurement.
{"layers_of": "IrCp", "formula": "IrC5H5", "series": "Only the coverage changes.", "abbreviations": {"Cp": "cyclopentadienyl, C5H5"}, "face": "Ir(100)", "about": "Part of a network of reactions for the thermal atomic layer deposition of Ir on itself. The slab was cut from the crystal at rev-vdW-DF2's lattice (a = 3.859 Å), and is 7.7 Å thick, with its lowest 60% of atoms held. In rev-vdW-DF2 its surface energy is 22% above that of the lowest face that was tried, (111). In rev-vdW-DF2's tests of this slab with Cl, CO and an adatom, a finer k-mesh than the energies' moved an energy of adsorption by up to 0.009 eV (0.5%), a wider cell (where the site was the same) by 0.02 eV (0.9%), and more held layers by 0.06 eV (3.3%), where the percentages are of those energies' mean size. This face is as it was cut. A real clean Ir(100) takes on a denser, nearly hexagonal top layer, which many adsorbates undo, and which wasn't calculated.", "method": "Plane-wave PAW DFT in our DFT code. rev-vdW-DF2 made the structures and vibrations, from starts that learned potentials proposed, and r²SCAN+rVV10, optB88-vdW and RPBE are single points on those structures. optB88-vdW is close kin to rev-vdW-DF2, so their agreement shows little. RPBE has no dispersion, so it binds large fragments too weakly, to the slab and to each other. A star marks what is adsorbed. Energies are electronic, with no zero-point energy unless they say so. PET-MAD ran with D3 dispersion. The slab is Ir80, with its lowest 48 atoms held, in a cell of 1.19 nm² by 27.5 Å, with a dipole correction. Its k-mesh is 2×2 shifted for structures and 3×3 shifted for energies, which are extrapolated from a Gaussian smearing of 0.2 eV. Each energy had a search for lower electronic states. rev-vdW-DF2's also tested for a magnet, and the other methods have spin only where it found one. Each layer is the lowest that was found with every copy whole and touching the slab, and with no atom of the slab over about 1.8 Å from its site. It has to repeat with the cell, so an order that doesn't fit is missed. Copies may not come within bonding distance, of about 1.25 single bonds, except by metal, Si or B atoms, or as bare P. Nothing here tests a layer against breaking up, or against a compound of the film. The cell holds only a few copies, and some counts can't pack evenly in it. So where the binding jumps, and by how much, depends on the cell as well as on the ligand. ", "known_errors": ["Against 9 binding energies of H, O and small molecules on Ru, Rh and Ir, derived from measurements, the mean absolute error was 0.33 eV (29% of the mean size) in rev-vdW-DF2, 0.49 (43%) in r²SCAN+rVV10, 0.33 (29%) in optB88-vdW and 0.29 (25%) in RPBE. In rev-vdW-DF2, all of them were too strong. RPBE's error is mostly that of NH₃ and two alkanes, which it binds too weakly or not at all. In rev-vdW-DF2, 7 differences between them of over 0.2 eV (0.61 on average) were 25% off, and 100% had the right sign. So rev-vdW-DF2 missed our pass mark (0.2 eV and 25%, with differences under 50% off and 85% right in sign). Trends between faces are barely tested. No measured case had a halogen, a precursor or a large ligand, or was on Mo or a compound.", "Against the 7 densest layers seen in vacuum on Ru and Rh, the mean absolute error was 0.10 of a layer (17% of the mean size) in rev-vdW-DF2, 0.14 (23%) in r²SCAN+rVV10, 0.10 (17%) in optB88-vdW and 0.08 (14%) in RPBE. Ours end where one more molecule binds by under 30 kT, partly at assumed temperatures, and Cl's and Br's were 56% and 31% too dense in rev-vdW-DF2, though slow sticking may limit the measured ones. Against 2 measured falls of binding with coverage on Ru, the mean absolute error was 0.18 eV (41% of the mean size) in rev-vdW-DF2, 0.15 (34%) in r²SCAN+rVV10, 0.18 (40%) in optB88-vdW and 0.07 (16%) in RPBE. So rev-vdW-DF2 met our pass mark (20% in the layers, and 0.2 eV and 50% in the falls). No measured case was of a large ligand, or on Mo or a compound.", "For 42 random fragments and faces, a search twice as long from another seed differed by 0.010 eV a copy on average over 216 counts (4% of their mean change with coverage), and 0.24 at worst, where no atom of the slab had moved by over 0.8 Å. Where one had, it was 0.037 eV a copy on average over 69 counts (11% of their mean change with coverage), and 0.23 at worst.", "In 54 random cases with no spin in the narrower cells, VASP's r²SCAN+rVV10 gave the changes in a copy's mean energy with coverage within 0.011 eV of this program's on average (2.4% of their mean size), and 0.05 eV at worst."], "search": "At each count the learned potential PET-MAD began 48 to 96 relaxations, of ordered and random arrangements and of changes to the lowest. Another learned potential also ranked the lowest, with short anneals. DFT relaxed up to 4 of each count, and a lower one may exist.", "reaction": "Ir(solid) + 5 CH4(g) → Ir(Cp)* + 7.5 H2(g)", "how_to_read": "A further copy's energy is the mean for those added since the row before. Structures have z from the clean slab's highest atom, and leave out H. Distances between copies leave out H.", "clean_face_in_rev-vdW-DF2": {"sides_Å": [[10.91, 0.0], [0.0, 10.91]], "repeats_of_its_smallest_cell": 16, "work_function_eV": 5.81, "highest_atoms_Å": "Ir 1.36 1.36 -1.82; Ir 1.36 4.09 -1.82; Ir 1.36 6.82 -1.82; Ir 1.36 9.55 -1.82; Ir 4.09 1.36 -1.82; Ir 4.09 4.09 -1.82; Ir 4.09 6.82 -1.82; Ir 4.09 9.55 -1.82; Ir 6.82 1.36 -1.82; Ir 6.82 4.09 -1.82; Ir 6.82 6.82 -1.82; Ir 6.82 9.55 -1.82; Ir 9.55 1.36 -1.82; Ir 9.55 4.09 -1.82; Ir 9.55 6.82 -1.82; Ir 9.55 9.55 -1.82; Ir 0.00 0.00 0.00; Ir 0.00 2.73 0.00; Ir 0.00 5.46 0.00; Ir 0.00 8.19 0.00; Ir 2.73 0.00 0.00; Ir 2.73 2.73 0.00; Ir 2.73 5.46 0.00; Ir 2.73 8.19 0.00; Ir 5.46 0.00 0.00; Ir 5.46 2.73 0.00; Ir 5.46 5.46 0.00; Ir 5.46 8.19 0.00; Ir 8.19 0.00 0.00; Ir 8.19 2.73 0.00; Ir 8.18 5.46 0.00; Ir 8.19 8.19 0.00"}, "layers": [{"copies": 1, "per_nm²": 0.8, "each_further_copy_eV": {"rev-vdW-DF2": 3.89, "r²SCAN+rVV10": 4.31, "optB88-vdW": 3.88, "RPBE": 5.06, "range": "1.18 eV, 28% of their mean size (0.43 eV without RPBE)", "signs": "agree"}, "in_rev-vdW-DF2": {"copies_by_their_bonds": {"Ir to 4 Ir": 1}, "bonds_to_the_slab_Å": {"Ir–Ir": "2.60 to 2.62"}, "mean_bader_charge_e": 0.28, "work_function_eV": 4.67, "largest_move_of_a_slab_atom_Å": 0.05, "structure_Å": "Ir 4.10 1.35 1.80; C 4.11 0.17 3.65; C 2.94 1.01 3.66; C 3.38 2.38 3.67; C 4.81 2.39 3.67; C 5.27 1.03 3.65"}}, {"copies": 2, "per_nm²": 1.7, "each_further_copy_eV": {"rev-vdW-DF2": 4.04, "r²SCAN+rVV10": 4.46, "optB88-vdW": 4.01, "RPBE": 5.23, "range": "1.22 eV, 28% of their mean size (0.45 eV without RPBE)", "signs": "agree"}, "mean_of_all_copies_eV": {"rev-vdW-DF2": 3.96, "r²SCAN+rVV10": 4.39, "optB88-vdW": 3.94, "RPBE": 5.14}, "in_rev-vdW-DF2": {"copies_by_their_bonds": {"Ir to 4 Ir": 2}, "bonds_to_the_slab_Å": {"Ir–Ir": "2.60 to 2.63"}, "to_the_nearest_other_copy_Å": "5.31", "mean_bader_charge_e": 0.19, "work_function_eV": 4.11, "largest_move_of_a_slab_atom_Å": 0.05, "structure_Å": "Ir 4.10 4.11 1.80; C 4.14 5.29 3.65; C 2.94 4.50 3.66; C 3.32 3.12 3.67; C 4.75 3.05 3.67; C 5.26 4.39 3.66; Ir 9.53 9.55 1.80; C 10.48 8.74 3.68; C 9.09 8.40 3.65; C 8.33 9.63 3.64; C 9.27 10.72 3.66; C 10.60 10.16 3.68"}}, {"copies": 3, "per_nm²": 2.5, "each_further_copy_eV": {"rev-vdW-DF2": 4.43, "r²SCAN+rVV10": 4.85, "optB88-vdW": 4.34, "RPBE": 6.17, "range": "1.83 eV, 37% of their mean size (0.51 eV without RPBE)", "signs": "agree"}, "mean_of_all_copies_eV": {"rev-vdW-DF2": 4.12, "r²SCAN+rVV10": 4.54, "optB88-vdW": 4.08, "RPBE": 5.49}, "in_rev-vdW-DF2": {"copies_by_their_bonds": {"Ir to 4 Ir": 3}, "bonds_to_the_slab_Å": {"Ir–Ir": "2.61 to 2.65"}, "to_the_nearest_other_copy_Å": "3.34 to 3.74", "mean_bader_charge_e": 0.11, "work_function_eV": 3.94, "largest_move_of_a_slab_atom_Å": 0.06, "structure_Å": "Ir 4.08 1.38 1.81; C 3.58 2.57 3.63; C 4.97 2.26 3.69; C 5.11 0.83 3.73; C 3.80 0.25 3.69; C 2.85 1.33 3.63; Ir 9.51 9.51 1.81; C 9.06 10.28 3.87; C 8.20 9.17 3.56; C 9.03 8.02 3.36; C 10.40 8.41 3.56; C 10.42 9.81 3.87; Ir 9.58 4.07 1.81; C 10.82 3.76 3.61; C 9.91 4.84 3.88; C 8.57 4.33 3.81; C 8.65 2.93 3.51; C 10.03 2.58 3.38"}}, {"copies": 4, "per_nm²": 3.4, "each_further_copy_eV": {"rev-vdW-DF2": 4.37, "r²SCAN+rVV10": 4.77, "optB88-vdW": 4.27, "RPBE": 6.18, "range": "1.91 eV, 39% of their mean size (0.50 eV without RPBE)", "signs": "agree"}, "mean_of_all_copies_eV": {"rev-vdW-DF2": 4.18, "r²SCAN+rVV10": 4.6, "optB88-vdW": 4.12, "RPBE": 5.66}, "in_rev-vdW-DF2": {"copies_by_their_bonds": {"Ir to 4 Ir": 4}, "bonds_to_the_slab_Å": {"Ir–Ir": "2.61 to 2.65"}, "to_the_nearest_other_copy_Å": "3.34 to 3.35", "mean_bader_charge_e": 0.06, "work_function_eV": 3.84, "largest_move_of_a_slab_atom_Å": 0.05, "structure_Å": "Ir 6.80 6.79 1.81; C 6.55 5.54 3.61; C 7.60 6.47 3.89; C 7.04 7.80 3.83; C 5.65 7.68 3.53; C 5.34 6.28 3.39; Ir 1.35 6.85 1.81; C 1.09 8.07 3.64; C 2.14 7.13 3.89; C 1.59 5.80 3.81; C 0.20 5.92 3.51; C -0.12 7.32 3.40; Ir 9.57 1.34 1.81; C 8.80 1.04 3.90; C 9.84 0.08 3.62; C 11.05 0.82 3.38; C 10.76 2.21 3.51; C 9.37 2.35 3.83; Ir 4.12 1.39 1.81; C 4.38 2.60 3.64; C 3.34 1.65 3.90; C 3.91 0.33 3.80; C 5.30 0.47 3.50; C 5.60 1.87 3.39"}}, {"copies": 5, "per_nm²": 4.2, "each_further_copy_eV": {"rev-vdW-DF2": 7.32, "r²SCAN+rVV10": 7.91, "optB88-vdW": 7.17, "RPBE": 9.61, "range": "2.44 eV, 30% of their mean size (0.74 eV without RPBE)", "signs": "agree"}, "mean_of_all_copies_eV": {"rev-vdW-DF2": 4.81, "r²SCAN+rVV10": 5.26, "optB88-vdW": 4.73, "RPBE": 6.45}, "in_rev-vdW-DF2": {"copies_by_their_bonds": {"Ir to 4 Ir": 5}, "bonds_to_the_slab_Å": {"Ir–Ir": "2.54 to 2.75"}, "to_the_nearest_other_copy_Å": "2.68 to 3.11", "contacts_of_bonding_length_between_copies": {"Ir–Ir": 1}, "mean_bader_charge_e": 0.03, "work_function_eV": 3.93, "largest_move_of_a_slab_atom_Å": 0.16, "structure_Å": "Ir 1.57 1.28 1.87; C 1.35 0.09 3.83; C 1.40 1.44 4.27; C 2.60 2.03 3.79; C 3.34 1.02 3.08; C 2.57 -0.20 3.12; Ir 6.80 4.14 1.91; C 5.53 5.49 3.11; C 6.74 5.28 3.85; C 6.82 3.90 4.19; C 5.66 3.24 3.69; C 4.87 4.21 2.99; Ir 6.81 9.54 1.81; C 7.10 10.79 3.58; C 5.94 9.98 3.85; C 6.34 8.61 3.86; C 7.75 8.56 3.62; C 8.23 9.90 3.45; Ir 1.42 6.86 1.86; C 0.11 6.32 3.54; C 0.48 7.68 3.75; C 1.89 7.73 3.94; C 2.40 6.40 3.84; C 1.31 5.52 3.58; Ir 9.47 4.05 1.78; C 9.11 1.70 5.23; C 9.47 2.90 5.96; C 9.94 3.84 5.08; C 9.92 3.27 3.73; C 9.39 1.91 3.90"}}, {"copies": 6, "per_nm²": 5.0, "each_further_copy_eV": {"rev-vdW-DF2": 10.38, "r²SCAN+rVV10": 11.26, "optB88-vdW": 10.01, "RPBE": 12.25, "range": "2.24 eV, 20% of their mean size (1.25 eV without RPBE)", "signs": "agree"}, "mean_of_all_copies_eV": {"r²SCAN+rVV10": 6.26, "optB88-vdW": 5.61, "RPBE": 7.42}, "in_rev-vdW-DF2": {"copies_by_their_bonds": {"Ir to 4 Ir": 5, "C to 1 Ir; Ir to 4 Ir": 1}, "bonds_to_the_slab_Å": {"C–Ir": "2.16", "Ir–Ir": "2.53 to 2.71"}, "to_the_nearest_other_copy_Å": "2.89 to 3.15", "mean_bader_charge_e": -0.05, "work_function_eV": 4.23, "largest_move_of_a_slab_atom_Å": 0.17, "structure_Å": "Ir 4.18 1.27 1.79; C 5.10 1.64 4.76; C 4.49 0.66 3.83; C 3.23 0.27 4.50; C 3.11 0.96 5.67; C 4.27 1.81 5.84; Ir 9.49 6.93 1.75; C 7.62 7.98 5.40; C 7.73 7.97 4.04; C 9.14 7.74 3.66; C 9.85 7.64 4.95; C 8.94 7.79 5.97; Ir 1.41 4.08 1.87; C 2.64 3.41 3.60; C 1.38 2.74 3.58; C 0.36 3.75 3.76; C 1.00 5.02 3.86; C 2.41 4.80 3.77; Ir 6.79 4.15 1.78; C 8.02 4.68 5.62; C 6.62 4.53 5.94; C 5.87 4.73 4.81; C 6.78 5.04 3.69; C 8.13 4.99 4.29; Ir 9.44 1.22 1.87; C 8.45 -0.33 3.05; C 9.73 -0.13 3.68; C 9.74 1.18 4.22; C 8.51 1.82 3.89; C 7.72 0.89 3.16; Ir 4.17 6.77 1.79; C 4.03 8.71 2.62; C 3.96 7.85 3.76; C 2.55 7.74 4.11; C 1.78 8.35 3.16; C 2.64 9.02 2.16"}}], "denser_layers": "The search stopped once further copies bound over 3.5 eV more weakly than a lone one on PET-MAD. Beyond 5 in the cell further copies bind over 3.5 eV more weakly than a lone one in rev-vdW-DF2, so those rows are forced packings. A real layer may saturate well before that.", "whether_the_methods_agree_on_further_copies": {"margin_eV": 0.05, "on_each_member's_sign": {"agree": 6, "disagree": 0}, "on_each_pair's_order": {"agree": 14, "disagree": 0, "too_close_to_tell": 1}}, "run_times": ["a search for a fragment's layers with the learned potential PET-MAD (157 atoms): 3,828 s on 16 vCPUs (AMD EPYC).", "anneals by molecular dynamics, and relaxations with a learned potential, and not DFT, 6 runs (91 to 146 atoms): 78 to 163 s each on one shared H100.", "relaxations with a learned potential, and not DFT, 6 runs (91 to 146 atoms): 1 to 4 s each on one shared H100.", "rev-vdW-DF2 relaxation of a slab in our DFT code, 22 runs (80 to 146 atoms): 58 to 1,712 s each on 16 vCPUs (AMD EPYC, Intel Xeon).", "rev-vdW-DF2 single point on a slab in our DFT code, with a search for lower electronic states, 8 runs (80 to 146 atoms): 70 to 1,950 s each on 16 vCPUs (AMD EPYC, Intel Xeon).", "r²SCAN+rVV10 single point on a slab in our DFT code, with a search for lower electronic states, 7 runs (80 to 146 atoms): 261 to 829 s each on 16 vCPUs (AMD EPYC, Intel Xeon).", "optB88-vdW single point on a slab in our DFT code, with a search for lower electronic states, 7 runs (80 to 146 atoms): 65 to 205 s each on 16 vCPUs (AMD EPYC, Intel Xeon).", "RPBE single point on a slab in our DFT code, with a search for lower electronic states, 7 runs (80 to 146 atoms): 49 to 167 s each on 16 vCPUs (AMD EPYC, Intel Xeon)."]}